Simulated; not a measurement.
{"material": "amorphous SiO₂/largely crystalline HfO₂ with an oxide layer of 50% B and 50% Ca, at 10.9×10¹⁴ cations/cm²", "family": "thinner and thicker dipole layers between amorphous silica and largely crystalline hafnia", "design": {"dopant": "B", "codopant": "Ca", "share": 50, "cations": 12}, "added_cations_1e14_per_cm2": {"B": 5.44, "Ca": 5.44}, "method": "Learned potentials made this structure. NEP89 quenched the two films, and PET-MAD relaxed them, and then, with every mass set to 25 u, melted the middle of the stack at 5000 K, held it at 3200 K for 4.5 ps, cooled it to 1400 K in 9 ps and then to 100 K, and relaxed it. r²SCAN at 500 eV (PAW, Γ point, dipole correction) then relaxed it for up to 12 steps, towards 0.12 eV/Å. Atoms tagged 0 stayed where the potentials put them, and those tagged 2 moved as one body. The undoped stacks' and crystalline oxides' values were calculated beforehand in the DFT code, with the same PAW files. A threshold shift is the vacuum step of a blank, which is the same stack with a layer of HfO₂, less this stack's. The blank's layer has as many cations as this one. What HSE06 adds to the blank is taken from a blank with eight. No cell was tested for whether bonds still join the silica to the hafnia.", "check_against_measurements": "At this dose the method failed its check. With La, Al and Y, mean shifts from the blank were 0.37 V off, where predicting no shift gives 0.29, though the three came out in the measured order. From the stack with no layer, which wasn't the check's zero, they were 0.20 V off. The measured values were interpolated or scaled from other doses, and the other elements and quantities are unchecked at this one. No measured shift was compared for B. No measured shift was compared for Ca.", "limits": "There is no silicon channel, gate metal or fixed charge, and the layer was put at the interface by hand. The potentials have no explicit long-range electrostatics. PET-MAD's energies favour large dipoles more than r²SCAN's do, so it probably exaggerates differences between layers. The slab's free faces can set its gap. The melt's height is fixed by an assumed volume for each oxide, which the added thickness mostly repeats.", "note": "This is one small glass. Its step scatters from glass to glass by 0.6 to 1.2 V, depending on the layer, so only the mean of many is a prediction. A state's shares are as the DFT code divides it among the atoms, and another division would give other shares.", "zero_of_the_shifts": "The blank only adds HfO₂ to HfO₂, which should shift nothing, yet its vacuum step lies 0.41 ± 0.05 V from that of the stack with no layer, for an unknown cause. So the zero of these shifts is unsure by about that much, and those from the blank were mostly more negative than the measured ones.", "threshold_shift_of_all_cells_V": {"mean": -0.853, "standard_error": 0.074, "cells": 128, "mean_from_the_stack_with_no_layer": -0.443}, "r2SCAN": {"vacuum_step_hafnia_less_silica_eV": -1.595, "slab_gap_eV": 3.834, "highest_filled_state_shares": {"O": 0.94, "Si": 0.04, "Hf": 0.0, "Ca": 0.01, "B": 0.0}, "lowest_empty_state_shares": {"O": 0.39, "Si": 0.0, "Hf": 0.6, "Ca": 0.01, "B": 0.0}, "threshold_shift_V": -0.261, "largest_force_left_eV_per_angstrom": 0.104, "dopants": {"B": {"effective_coordination_number": 2.94, "oxygen_bond_angstrom": 1.37, "share_of_its_oxygens_on_Si": 0.24, "share_of_its_oxygens_on_Hf": 0.65}, "Ca": {"effective_coordination_number": 5.0, "oxygen_bond_angstrom": 2.394, "share_of_its_oxygens_on_Si": 0.38, "share_of_its_oxygens_on_Hf": 0.62}}, "Si_O_Si_bridges": 43, "oxygens_on_one_Si": 10, "O_O_bonds": 0}, "structure_from_the_learned_potentials": {"cell_angstrom": [10.5, 10.5, 30.0], "elements": "O O Si O O Si O Si Si O O O Si O O O O O O O O O O Si O O O O O Si Si O Si Si O O O O Si O O O O Si Si O Si Si Si O O Si Si O Si O O O Si O O O Si O Si O O Si O O O Si O O Hf O O O Hf O Hf O O O O O O Hf O O Hf O O O O O Hf O Hf O Hf O Hf O Hf Hf O Hf Hf Hf O Hf O O Hf O O Hf O Hf O Hf O O O O O O O O Hf Hf O Hf O O O O Hf O Hf O O O Ca O O Ca O O O B O O O O Ca O B O O Ca B O Ca B B O Ca B O", "tags": "101110010000011110111100011001100101111000100010100000101101001000011010121221211211122112111121122211222212222121212122112212211112111222211212111111111111111111111111111", "positions_angstrom": [[6.48, 6.843, 11.011], [4.267, 9.809, 8.966], [1.513, 1.372, 11.676], [3.46, 1.117, 15.25], [0.431, 2.556, 11.569], [1.011, 0.326, 6.919], [6.202, 9.382, 7.046], [6.073, 0.446, 12.292], [4.406, 6.244, 7.388], [1.91, 1.123, 5.818], [3.037, 5.492, 7.779], [6.726, 3.792, 5.358], [10.164, 8.204, 6.806], [1.136, 6.434, 10.183], [7.015, 0.074, 13.593], [0.748, 10.45, 12.004], [8.439, 3.166, 11.818], [7.624, 4.59, 7.776], [2.23, 8.952, 10.476], [5.25, 9.667, 11.772], [2.295, 1.713, 13.065], [2.511, 1.033, 10.424], [8.337, 10.475, 8.037], [10.288, 6.881, 9.348], [7.386, 8.302, 9.085], [2.141, 4.11, 9.608], [8.03, 8.976, 11.707], [5.408, 3.419, 7.64], [9.9, 5.67, 8.342], [1.693, 9.07, 12.034], [5.015, 6.476, 11.514], [10.489, 1.35, 7.625], [3.357, 1.663, 6.344], [2.338, 5.426, 10.571], [8.288, 2.269, 6.705], [10.021, 4.491, 13.452], [2.362, 4.981, 12.214], [3.873, 3.431, 14.039], [7.748, 7.864, 10.624], [9.252, 4.658, 5.854], [2.946, 2.609, 7.625], [0.332, 9.541, 6.193], [3.794, 6.16, 10.457], [2.288, 4.052, 7.954], [7.985, 3.82, 6.386], [8.599, 2.178, 9.34], [7.62, 2.566, 10.578], [4.647, 9.438, 7.425], [2.748, 10.16, 9.512], [0.233, 6.815, 6.171], [1.908, 10.267, 8.143], [6.268, 4.406, 8.629], [8.918, 1.454, 7.943], [4.84, 5.424, 6.022], [3.72, 1.843, 13.833], [10.433, 8.205, 8.421], [0.849, 7.943, 12.721], [6.542, 3.69, 10.049], [7.622, 9.087, 7.7], [9.113, 6.97, 10.44], [4.16, 0.255, 6.572], [5.475, 5.844, 8.596], [9.823, 3.082, 12.701], [4.175, 7.852, 7.178], [10.364, 5.351, 6.81], [8.543, 8.26, 6.647], [1.026, 4.237, 6.953], [3.623, 4.845, 13.301], [5.004, 5.188, 12.525], [4.233, 2.712, 5.428], [6.842, 1.238, 11.129], [5.255, 3.833, 6.043], [3.996, 6.31, 17.955], [6.684, 0.729, 24.581], [3.304, 9.726, 20.515], [6.688, 4.228, 24.591], [1.433, 0.726, 24.582], [3.935, 8.266, 16.2], [2.729, 9.469, 24.213], [0.914, 2.776, 18.844], [4.694, 6.123, 19.915], [9.455, 2.476, 22.822], [5.096, 0.241, 20.959], [0.359, 9.769, 15.062], [10.358, 0.721, 20.957], [9.126, 7.728, 24.634], [6.733, 5.975, 22.63], [2.426, 7.904, 17.94], [8.177, 7.586, 17.624], [6.729, 9.478, 22.624], [1.418, 6.036, 20.519], [3.031, 7.268, 20.27], [5.414, 7.798, 20.946], [1.538, 9.02, 19.416], [6.734, 2.485, 22.628], [9.774, 9.97, 18.262], [4.546, 5.225, 16.26], [1.481, 5.972, 22.63], [2.731, 2.472, 24.215], [6.685, 7.73, 24.583], [6.596, 9.52, 20.397], [7.826, 3.939, 20.279], [7.981, 9.475, 24.208], [4.201, 9.471, 22.822], [0.067, 0.726, 23.108], [7.982, 2.474, 24.212], [8.369, 2.399, 17.265], [7.982, 5.975, 24.215], [2.73, 5.97, 24.217], [0.066, 7.725, 23.109], [3.875, 7.722, 24.64], [1.884, 2.808, 20.583], [3.879, 4.221, 24.642], [7.451, 0.427, 19.191], [5.316, 7.723, 23.112], [0.071, 7.47, 21.0], [4.204, 5.973, 22.829], [4.071, 10.231, 16.633], [1.433, 7.722, 24.585], [0.07, 4.226, 23.112], [5.803, 0.642, 16.952], [10.184, 9.417, 20.128], [9.126, 0.723, 24.633], [9.453, 9.476, 22.816], [1.232, 6.125, 18.458], [3.874, 0.717, 24.635], [1.484, 2.482, 22.628], [3.084, 9.533, 12.818], [0.478, 3.803, 16.121], [2.638, 1.007, 20.45], [1.527, 4.238, 17.659], [5.32, 4.225, 23.116], [3.263, 5.718, 14.626], [6.467, 2.422, 17.491], [6.344, 8.641, 18.477], [4.206, 2.475, 22.828], [1.48, 9.473, 22.626], [9.129, 4.224, 24.636], [5.315, 0.723, 23.11], [0.349, 4.287, 20.996], [7.986, 9.682, 17.587], [1.437, 4.225, 24.59], [6.076, 3.955, 16.263], [9.454, 5.975, 22.826], [8.885, 3.678, 15.434], [7.899, 9.72, 15.544], [8.345, 8.55, 20.404], [0.938, 6.195, 14.053], [5.883, 2.983, 19.249], [1.996, 9.878, 16.785], [5.731, 6.824, 15.565], [7.032, 7.414, 18.316], [3.85, 9.501, 18.571], [6.568, 6.302, 18.966], [4.974, 1.425, 12.959], [1.206, 7.766, 16.227], [8.195, 6.163, 20.755], [4.372, 7.621, 12.482], [6.495, 3.775, 20.183], [5.558, 4.545, 20.927], [2.897, 4.514, 20.153], [0.956, 1.438, 15.353], [5.142, 7.995, 15.572], [9.703, 1.951, 13.891], [9.112, 2.15, 19.561], [6.837, 9.841, 14.744], [4.25, 8.96, 12.369], [3.289, 3.845, 16.989], [9.359, 9.828, 13.307], [1.119, 9.124, 15.951], [5.583, 9.249, 15.014]]}, "structure_after_r2SCAN": {"cell_angstrom": [10.5, 10.5, 30.0], "elements": "O O Si O O Si O Si Si O O O Si O O O O O O O O O O Si O O O O O Si Si O Si Si O O O O Si O O O O Si Si O Si Si Si O O Si Si O Si O O O Si O O O Si O Si O O Si O O O Si O O Hf O O O Hf O Hf O O O O O O Hf O O Hf O O O O O Hf O Hf O Hf O Hf O Hf Hf O Hf Hf Hf O Hf O O Hf O O Hf O Hf O Hf O O O O O O O O Hf Hf O Hf O O O O Hf O Hf O O O Ca O O Ca O O O B O O O O Ca O B O O Ca B O Ca B B O Ca B O", "tags": "101110010000011110111100011001100101111000100010100000101101001000011010121221211211122112111121122211222212222121212122112212211112111222211212111111111111111111111111111", "positions_angstrom": [[6.468, 6.875, 10.991], [4.267, 9.809, 8.966], [1.493, 1.484, 11.559], [3.464, 1.177, 15.033], [0.355, 2.606, 11.393], [1.011, 0.326, 6.919], [6.202, 9.382, 7.046], [5.966, 0.52, 12.124], [4.406, 6.244, 7.388], [1.91, 1.123, 5.818], [3.037, 5.492, 7.779], [6.726, 3.792, 5.358], [10.164, 8.204, 6.806], [1.141, 6.465, 10.152], [6.913, 0.221, 13.431], [0.766, 10.559, 11.944], [8.33, 3.06, 11.819], [7.624, 4.59, 7.776], [2.244, 9.006, 10.485], [5.157, 9.708, 11.684], [2.276, 1.956, 12.904], [2.524, 1.095, 10.349], [8.337, 10.475, 8.037], [10.288, 6.881, 9.348], [7.386, 8.302, 9.085], [2.136, 4.113, 9.595], [7.999, 8.992, 11.683], [5.408, 3.419, 7.64], [9.9, 5.67, 8.342], [1.666, 9.156, 12.021], [4.987, 6.535, 11.447], [10.489, 1.35, 7.625], [3.357, 1.663, 6.344], [2.333, 5.455, 10.511], [8.288, 2.269, 6.705], [9.935, 4.59, 13.193], [2.334, 4.992, 12.13], [3.969, 3.537, 13.98], [7.748, 7.866, 10.614], [9.252, 4.658, 5.854], [2.946, 2.609, 7.625], [0.332, 9.541, 6.193], [3.769, 6.216, 10.392], [2.288, 4.052, 7.954], [7.985, 3.82, 6.386], [8.599, 2.178, 9.34], [7.565, 2.545, 10.523], [4.647, 9.438, 7.425], [2.759, 10.19, 9.501], [0.233, 6.815, 6.171], [1.908, 10.267, 8.143], [6.268, 4.406, 8.629], [8.918, 1.454, 7.943], [4.84, 5.424, 6.022], [3.7, 1.969, 13.666], [10.433, 8.205, 8.421], [0.777, 8.041, 12.661], [6.52, 3.71, 10.048], [7.622, 9.087, 7.7], [9.108, 6.967, 10.434], [4.16, 0.255, 6.572], [5.475, 5.844, 8.596], [9.79, 3.126, 12.561], [4.175, 7.852, 7.178], [10.364, 5.351, 6.81], [8.543, 8.26, 6.647], [1.026, 4.237, 6.953], [3.588, 4.913, 13.191], [4.98, 5.242, 12.439], [4.233, 2.712, 5.428], [6.74, 1.201, 10.908], [5.255, 3.833, 6.043], [4.023, 6.205, 17.525], [6.76, 0.762, 24.034], [3.386, 9.725, 20.062], [6.763, 4.261, 24.043], [1.509, 0.76, 24.034], [3.946, 8.19, 15.838], [2.804, 9.502, 23.665], [1.012, 2.775, 18.276], [4.724, 6.099, 19.444], [9.53, 2.509, 22.274], [5.209, 0.296, 20.444], [0.304, 9.933, 14.905], [10.467, 0.799, 20.42], [9.201, 7.761, 24.086], [6.808, 6.008, 22.082], [2.52, 7.904, 17.492], [8.305, 7.417, 17.202], [6.805, 9.511, 22.076], [1.462, 6.052, 20.014], [3.082, 7.273, 19.794], [5.464, 7.852, 20.397], [1.662, 9.077, 18.983], [6.809, 2.518, 22.08], [9.93, 9.944, 17.768], [4.697, 5.026, 15.904], [1.557, 6.006, 22.082], [2.807, 2.505, 23.668], [6.761, 7.762, 24.035], [6.611, 9.543, 19.791], [7.925, 4.03, 19.828], [8.056, 9.508, 23.66], [4.277, 9.504, 22.274], [0.143, 0.759, 22.56], [8.057, 2.507, 23.664], [8.621, 2.385, 16.857], [8.057, 6.008, 23.667], [2.805, 6.003, 23.669], [0.142, 7.758, 22.561], [3.95, 7.755, 24.092], [1.957, 2.793, 20.041], [3.955, 4.254, 24.094], [7.474, 0.44, 18.51], [5.391, 7.756, 22.564], [0.1, 7.491, 20.457], [4.279, 6.006, 22.281], [4.186, 10.185, 16.209], [1.508, 7.755, 24.037], [0.146, 4.259, 22.564], [5.957, 0.561, 16.335], [10.309, 9.47, 19.64], [9.201, 0.756, 24.085], [9.528, 9.51, 22.268], [1.273, 6.2, 17.995], [3.949, 0.75, 24.087], [1.559, 2.515, 22.081], [3.049, 9.583, 12.842], [0.56, 4.114, 15.722], [2.746, 1.024, 19.982], [1.684, 4.331, 17.235], [5.396, 4.258, 22.568], [3.216, 5.767, 14.508], [6.72, 2.207, 17.116], [6.438, 8.56, 17.89], [4.282, 2.508, 22.28], [1.555, 9.506, 22.078], [9.205, 4.256, 24.088], [5.391, 0.756, 22.562], [0.396, 4.292, 20.438], [8.168, 9.511, 17.102], [1.512, 4.258, 24.042], [6.304, 3.83, 15.957], [9.529, 6.008, 22.278], [8.839, 3.897, 15.179], [7.933, 9.472, 15.087], [8.412, 8.681, 19.78], [0.864, 6.216, 13.949], [6.085, 2.89, 18.824], [2.113, 9.867, 16.442], [5.768, 6.725, 15.244], [7.092, 7.311, 17.796], [4.024, 9.512, 18.163], [6.585, 6.24, 18.473], [4.886, 1.564, 12.695], [1.171, 7.838, 15.883], [8.304, 6.23, 20.193], [4.314, 7.662, 12.417], [6.608, 3.772, 19.715], [5.61, 4.516, 20.408], [2.945, 4.527, 19.634], [0.862, 1.555, 15.354], [5.142, 7.877, 15.222], [9.75, 2.052, 13.793], [9.24, 2.278, 19.123], [6.807, 9.772, 14.414], [4.191, 9.003, 12.333], [3.418, 3.715, 16.663], [9.34, 9.965, 13.163], [1.124, 9.209, 15.665], [5.575, 9.128, 14.63]]}, "run_times": ["melt and quench of 2 cells with the learned potential PET-MAD, 64 runs (171 atoms): 2,069 to 6,524 s each on 4 vCPUs (AMD EPYC, Intel Xeon).", "r²SCAN relaxation, 128 runs (171 atoms): 123 to 849 s each on 16 vCPUs (AMD EPYC, Intel Xeon).", "HSE06 single point, 4 runs (171 atoms): 473 to 707 s each on 16 vCPUs (AMD EPYC)."]}